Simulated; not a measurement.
{"formula": "KAgZnSe2", "space_group": "Cmme", "property": "electric field gradients and quadrupole couplings", "method": {"name": "r²SCAN+rVV10", "program": "dft", "known_error": "In our tests on 74 crystals, 83 quadrupole couplings of various elements lay typically 10% from the measured ones, and within 25% four times in five, though small ones can be far off."}, "notes": ["The gradients are for atoms at rest. Vzz is the tensor's principal value of largest size. A coupling is the size of eQVzz/h, for the isotope's tabulated quadrupole moment Q (Stone, IAEA, INDC(NDS)-0833, 2021).", "The remaining notes are on the crystal's structure and ground state.", "r²SCAN+rVV10 puts Cu's and Ag's filled d levels too high, so such a compound's gap is typically 0.6 to 1.1 eV too narrow, and can close."], "caution": "Some of these results are doubtful; see the notes after them.", "structure": {"cell": {"a": 5.838, "b": 13.692, "c": 6.526}, "sites": [["K", "4g", 0, 0.25, 0.2593], ["Ag", "4c", 0, 0, 0], ["Zn", "4b", 0.25, 0, 0.5], ["Se", "8m", 0, 0.1122, 0.7017]], "relaxed_in": "r²SCAN+rVV10", "starting_structure": "a calculated one from the Alexandria database"}, "values": {"sites": {"K": {"Vzz_1e21_V_per_m2": -0.83, "asymmetry": 0.87, "isotope": "39K", "quadrupole_coupling_size_MHz": 1.21, "highest_NQR_line_MHz": 0.678}, "Ag": {"Vzz_1e21_V_per_m2": -20.0, "asymmetry": 0.41}, "Zn": {"Vzz_1e21_V_per_m2": -1.48, "asymmetry": 0.85, "Vzz_axis": "along b", "isotope": "67Zn", "quadrupole_coupling_size_MHz": 4.37, "highest_NQR_line_MHz": 1.18}, "Se": {"Vzz_1e21_V_per_m2": 7.0, "asymmetry": 0.79}}}, "ground_state": {"method": "r²SCAN+rVV10", "program": "dft", "energy_above_hull_meV_per_atom": 43, "magnetic_order": "none"}, "notes_on_the_results": {"notes": ["Where the asymmetry is near 1, Vzz's sign and axis say little."]}, "run_times": {"this_property": ["r²SCAN+rVV10 single point with electric field gradients (10 atoms, 160 k-points): 42 s on 4 vCPUs (Intel Xeon)."]}}